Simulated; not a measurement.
{"formula": "CuAl2Br8", "space_group": "C2/m", "property": "magnetic ground state among collinear orders", "method": {"name": "r²SCAN+rVV10", "program": "dft", "known_error": "On insulators without a U in our tests, it told rightly whether a magnet has a net moment or is an antiferromagnet in 124 of 135, missed measured ordered moments by 0.4 μB on average, and gave an order to 9 of 22 that really have none. Its competing phases and elements may have used any of our builds. Put on one zero, their energies agreed within 0.13 meV per atom in nine of ten, but about one magnetic run in fifty ended in another state."}, "notes": ["The moments are spins alone, and a site's is that within a sphere whose radius is about 0.4 of its atom's shortest bond.", "A label such as Br3 counts that element's sites, in the structure's order.", "Without a U, the gap in r²SCAN+rVV10 of a compound with moments on an open d shell can be several times too narrow."], "caution": "Some of these results are doubtful; see the notes after them.", "values": {"magnetic_order": "antiferromagnetic", "kind_of_order_is_decided_in_this_method": false, "net_moment_μB_per_formula_unit": 0.0, "site_moments_μB": {"Cu": [0.5, -0.5], "Br3": [0.08, -0.08]}, "list_of_orders": [{"order": "the ground state's order (spins opposed in all of the Cu–Cu pairs at 6.31 Å and none at 7.73 Å)", "energy_meV_per_magnetic_atom": -0.4}, {"order": "parallel spins", "energy_meV_per_magnetic_atom": 0}, {"order": "spins opposed in none of the Cu–Cu pairs at 6.31 Å and all at 7.73 Å", "energy_meV_per_magnetic_atom": 0.1}, {"order": "spins opposed in all of the Cu–Cu pairs at 6.31 Å and half at 7.73 Å", "energy_meV_per_magnetic_atom": 0.1}]}, "structure": {"cell": {"a": 13.222, "b": 7.998, "c": 6.314, "beta": 92.77}, "sites": [["Cu", "2a", 0, 0, 0], ["Al", "4i", 0.1833, 0, 0.3764], ["Br", "4i", 0.1808, 0, 0.7369], ["Br", "4i", 0.3443, 0, 0.2721], ["Br", "8j", 0.0832, 0.2171, 0.2231]], "relaxed_in": "r²SCAN+rVV10", "starting_structure": "a calculated one from the Alexandria database"}, "ground_state": {"method": "r²SCAN+rVV10", "program": "dft", "energy_above_hull_meV_per_atom": 13}, "notes_on_the_results": {"notes": ["By their coarse meshes of k-points, the list's energies can be several meV off.", "The lowest orders that were compared lie within 1 meV per magnetic atom of each other, so in this method the crystal would order only below about 10 K, if at all, unless other pairs of spins couple more strongly.", "The crystal's relaxation moved far from the starting structure.", "The magnetic order is undecided, since the lowest states are too close to rank with confidence. One of them has a net moment of 1.0 μB per formula unit, and the values are for another. Spins are opposed in all of the Cu–Cu pairs at 6.31 Å and in none at 7.73 Å. The spins form alternating (001) layers, 6.3 Å apart. With its spins parallel, the net moment is 1.00 μB per formula unit, which counts the spin outside the spheres too.", "This is the lowest state found from 11 collinear starts. The list's distances and energies, per Cu, are from rougher runs with fewer k-points, on the structure relaxed from parallel spins. With the full k-points, and relaxed only where that promised a gain, this state lies 0.4 meV per Cu below parallel spins. Relaxing this order promised next to no gain, so its structure is the one to which the parallel start relaxed. The list leaves out further states, from +0.1 up."]}}